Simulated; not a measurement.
{"material": "amorphous Al₇₅Mg₂₅ oxynitride with 20% N", "family": "silicate glasses and oxynitrides", "design": {"base": "Al", "second": "Mg", "second_percent": 25, "third": null, "third_percent": 0, "fourth": null, "fourth_percent": 0, "nitrogen": 20}, "nominal_atomic_percent": {"Al": 33.33, "Mg": 11.11, "N": 11.11, "O": 44.44}, "method": "One cell of this glass, which learned potentials quenched from the melt and DFT then relaxed. One cell's values scatter about the glass's. Springs kept the hot anions from pairing. So fast a quench leaves more disorder than a real glass has, and the composition may really crystallise or unmix. VASP then calculated the cells in r²SCAN+rVV10 at one k-point, without spin. A cell counts as relaxed if no force is over 0.15 eV/Å. A learned potential proposes how the ions follow a strain or a field, and directions in which it slides are pinned. That can leave one cell's modulus a fifth too high. The moduli are Voigt's averages, an upper bound. Neighbours are counted within 1.32 times the cation's usual distance to its three nearest anions, and their means are over the cations. The mean bond length averages each kind of bond's median. The formation energy is from the elements' crystals and molecules, whose runs had their own cutoff and k-meshes, with no correction. The electrons' responses are plain r²SCAN's. The spectrum is of independent electrons on a finer mesh, with the empty bands raised by HSE06's shift. Tauc's line is fitted where α is 30,000 to 200,000 per cm, and no gap is given where it ends well below the cells' lowest transitions. The index is at 633 nm, from ε∞ in a finite field, with that spectrum's dispersion.", "check_against_measurements": {"summary": "Against measurements on dense films and bulk glasses of oxides and oxynitrides, this method's mean error, and its root-mean-square error in a change, were: density 1% low and 5% (45 cases); Young's modulus 18% low and 21% (29 cases); index 1% high and 3% (34 cases); dielectric constant κ 3% low and 37% (76 cases); Tauc gap 13% low and 23% (31 cases, and 1 with no value). Over amorphous materials of all sorts, they were 1% high and 2% for 50 bond lengths, and 1% high and 13% for 53 coordination numbers. No formation energy or thermal conductivity was compared.", "properties": {"density": {"bar": "met", "least_change_taken_as_resolved": "12%"}, "Young's modulus": {"bar": "missed, with an error in a change of 21% (23% among films), against a bar of 11% and 64% for predicting no change", "least_change_taken_as_resolved": "26%"}, "refractive index": {"bar": "missed, with an error in a change of 4.1% among films, against a bar of 3.5% and 19% for predicting no change", "least_change_taken_as_resolved": "7%"}, "dielectric constant κ": {"bar": "missed, with an error in a change of 37% (45% among films), against a bar of 15% and 90% for predicting no change", "least_change_taken_as_resolved": "45%"}, "Tauc gap": {"bar": "missed, with an error in a change of 23%, against a bar of 9% and 39% for predicting no change", "least_change_taken_as_resolved": "26%"}, "mean bond length": {"bar": "missed, with an error in a change of 2.7% among films, against a bar of 2% and 22% for predicting no change", "least_change_taken_as_resolved": "4%"}, "mean coordination number": {"bar": "missed, with an error in a change of 13% (15% among films), against a bar of 10% and 69% for predicting no change", "least_change_taken_as_resolved": "17%"}}}, "atoms_in_the_cell": {"Al": 33, "Mg": 11, "N": 11, "O": 44}, "density_g_per_cm3": 3.007, "youngs_modulus_gpa": 155.623, "mean_coordination": 4.295, "mean_bond_length_angstrom": 1.866, "formation_energy_ev_per_atom": -2.74, "static_dielectric_constant": 8.466, "refractive_index": 1.756, "tauc_gap_ev": 4.236, "bulk_modulus_gpa": 115.022, "shear_modulus_gpa": 61.052, "electronic_dielectric_constant": 3.014, "hse06_gap_between_levels_at_gamma_ev": 3.498, "failures": [], "structure_from_the_learned_potential": {"cubic_cell_side_angstrom": 10.367, "positions_angstrom": {"Al": [[5.263, 3.97, 9.373], [9.467, 6.651, 5.878], [5.825, 2.75, 6.699], [2.574, 2.743, 10.185], [3.117, 2.077, 7.084], [2.176, 9.077, 4.072], [3.401, 5.14, 2.579], [7.83, 7.824, 3.185], [8.903, 0.039, 1.806], [9.943, 2.818, 9.216], [0.686, 7.577, 8.848], [6.302, 9.523, 1.151], [8.46, 4.863, 9.444], [4.453, 0.784, 9.292], [1.886, 6.58, 4.928], [5.945, 10.055, 7.426], [4.778, 8.457, 9.809], [9.432, 9.818, 4.554], [5.861, 3.371, 1.46], [3.777, 0.456, 1.761], [2.805, 5.806, 9.918], [1.038, 4.937, 7.404], [8.552, 1.184, 7.262], [7.133, 8.421, 5.744], [4.581, 7.191, 4.507], [8.9, 3.868, 6.445], [0.724, 4.152, 4.249], [9.562, 7.487, 0.741], [8.223, 7.713, 8.506], [7.212, 1.667, 9.897], [8.361, 4.873, 2.142], [5.351, 9.972, 4.075], [0.789, 1.548, 5.095]], "Mg": [[0.169, 10.154, 9.653], [0.933, 9.875, 6.842], [3.782, 4.654, 6.434], [2.4, 7.754, 1.569], [1.278, 1.046, 2.31], [5.812, 6.493, 1.346], [8.114, 2.427, 4.102], [2.997, 8.025, 7.344], [0.486, 4.71, 1.158], [3.651, 2.594, 3.829], [6.595, 5.774, 6.919]], "N": [[1.906, 6.275, 8.389], [7.618, 2.483, 6.23], [8.285, 3.083, 9.929], [5.485, 2.265, 10.204], [9.148, 5.703, 0.613], [9.792, 4.25, 8.026], [0.552, 5.572, 5.625], [8.685, 8.138, 4.812], [4.682, 10.011, 0.471], [5.443, 4.308, 7.593], [4.518, 9.23, 8.21]], "O": [[8.616, 0.593, 3.462], [3.835, 7.145, 0.095], [1.724, 8.395, 5.756], [2.389, 4.881, 3.986], [9.941, 4.419, 2.907], [9.187, 8.532, 9.696], [2.536, 9.734, 2.381], [8.957, 8.585, 2.034], [8.209, 5.396, 5.871], [6.42, 9.023, 2.917], [1.595, 2.435, 3.78], [0.734, 10.303, 4.105], [4.717, 0.961, 3.203], [9.948, 1.239, 8.418], [7.33, 3.422, 2.52], [4.978, 1.331, 7.504], [7.374, 6.271, 2.65], [4.461, 3.754, 2.484], [7.52, 6.133, 8.624], [3.52, 6.487, 5.739], [7.263, 0.61, 8.375], [2.24, 3.659, 7.092], [7.498, 0.395, 0.833], [3.519, 4.193, 9.756], [10.334, 0.53, 1.04], [1.996, 1.023, 6.234], [1.39, 9.137, 8.499], [0.914, 3.25, 10.281], [4.445, 6.544, 2.87], [2.794, 1.812, 1.29], [9.713, 7.394, 7.507], [2.268, 5.498, 1.271], [6.088, 7.101, 5.368], [6.29, 9.993, 5.576], [0.896, 7.64, 0.325], [10.004, 2.955, 5.226], [9.587, 0.267, 6.098], [2.904, 1.597, 8.879], [5.985, 4.826, 0.414], [1.771, 7.475, 3.413], [4.292, 2.812, 5.66], [7.183, 8.601, 7.449], [4.02, 8.891, 4.437], [6.381, 8.035, 0.22]]}}, "structure_relaxed_by_dft": {"cubic_cell_side_angstrom": 10.364, "positions_angstrom": {"Al": [[5.257, 3.969, 9.372], [9.468, 6.65, 5.882], [5.82, 2.751, 6.688], [2.576, 2.743, 10.184], [3.121, 2.066, 7.084], [2.174, 9.07, 4.07], [3.396, 5.142, 2.58], [7.826, 7.814, 3.183], [8.898, 0.045, 1.799], [9.937, 2.815, 9.222], [0.69, 7.575, 8.845], [6.299, 9.517, 1.152], [8.465, 4.866, 9.442], [4.455, 0.781, 9.291], [1.885, 6.569, 4.924], [5.938, 10.058, 7.418], [4.785, 8.448, 9.798], [9.433, 9.815, 4.548], [5.852, 3.364, 1.462], [3.775, 0.457, 1.758], [2.803, 5.803, 9.916], [1.037, 4.925, 7.4], [8.544, 1.184, 7.26], [7.137, 8.427, 5.744], [4.583, 7.196, 4.504], [8.894, 3.868, 6.438], [0.725, 4.147, 4.255], [9.564, 7.49, 0.745], [8.223, 7.72, 8.509], [7.21, 1.67, 9.902], [8.353, 4.867, 2.132], [5.351, 9.975, 4.073], [0.781, 1.543, 5.103]], "Mg": [[0.186, 10.155, 9.651], [0.94, 9.856, 6.833], [3.779, 4.651, 6.436], [2.404, 7.75, 1.57], [1.274, 1.044, 2.314], [5.808, 6.492, 1.336], [8.107, 2.427, 4.101], [2.992, 8.022, 7.351], [0.486, 4.704, 1.165], [3.639, 2.6, 3.827], [6.592, 5.779, 6.919]], "N": [[1.907, 6.267, 8.383], [7.613, 2.485, 6.227], [8.281, 3.091, 9.94], [5.477, 2.26, 10.204], [9.148, 5.707, 0.613], [9.783, 4.242, 8.024], [0.551, 5.56, 5.625], [8.692, 8.134, 4.81], [4.677, 10.002, 0.464], [5.442, 4.303, 7.594], [4.519, 9.224, 8.202]], "O": [[8.623, 0.599, 3.459], [3.845, 7.134, 0.097], [1.727, 8.385, 5.751], [2.385, 4.872, 3.982], [9.933, 4.411, 2.911], [9.198, 8.535, 9.693], [2.536, 9.734, 2.383], [8.946, 8.589, 2.032], [8.204, 5.399, 5.876], [6.417, 9.018, 2.921], [1.591, 2.426, 3.787], [0.738, 10.292, 4.105], [4.717, 0.966, 3.199], [9.933, 1.234, 8.422], [7.319, 3.416, 2.525], [4.96, 1.331, 7.49], [7.365, 6.261, 2.651], [4.455, 3.756, 2.484], [7.528, 6.135, 8.618], [3.522, 6.477, 5.728], [7.248, 0.626, 8.37], [2.24, 3.648, 7.08], [7.492, 0.392, 0.829], [3.514, 4.191, 9.752], [10.332, 0.535, 1.037], [2.004, 1.011, 6.227], [1.397, 9.135, 8.494], [0.915, 3.252, 10.28], [4.442, 6.548, 2.866], [2.786, 1.81, 1.291], [9.715, 7.4, 7.507], [2.266, 5.496, 1.27], [6.086, 7.11, 5.37], [6.29, 10.0, 5.571], [0.903, 7.648, 0.328], [10.003, 2.954, 5.232], [9.593, 0.283, 6.088], [2.901, 1.595, 8.879], [5.978, 4.821, 0.417], [1.769, 7.468, 3.409], [4.296, 2.817, 5.645], [7.194, 8.615, 7.447], [4.017, 8.896, 4.435], [6.389, 8.033, 0.219]]}}, "run_times": ["melt and quench on the learned potential PET-MAD-S 1.6 (with VASP's single points, to correct its pressure), 6 runs (99 atoms): 5,560 to 6,271 s each on 4 vCPUs (AMD EPYC).", "r²SCAN+rVV10 relaxation in VASP, 6 runs (99 atoms): 183 to 507 s each on 16 vCPUs (AMD EPYC, Intel Xeon).", "r²SCAN response to a field in VASP, 4 runs (99 atoms): 378 to 723 s each on 16 vCPUs (AMD EPYC, Intel Xeon).", "r²SCAN+rVV10 force constants in VASP, 4 runs (99 atoms): 348 to 700 s each on 16 vCPUs (AMD EPYC, Intel Xeon).", "r²SCAN+rVV10 elastic constants in VASP, 6 runs (99 atoms): 611 to 1,126 s each on 16 vCPUs (AMD EPYC, Intel Xeon).", "HSE06 levels in VASP, 4 runs (99 atoms): 101 to 177 s each on 16 vCPUs (AMD EPYC, Intel Xeon).", "r²SCAN optical spectrum in VASP, 4 runs (99 atoms): 308 to 391 s each on 16 vCPUs (AMD EPYC, Intel Xeon)."]}